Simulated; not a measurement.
{"formula": "CuAs2O4", "space_group": "P4_2/mbc", "property": "shifts of the vibrations at Γ with pressure", "method": {"name": "harmonic modes at Γ, from force constants by displacements in r²SCAN, in cells with 2% less and more volume, with the shape and atoms relaxed, in the same magnetic order", "program": "The DFT code, with our own scripts for the modes and their slopes", "known_error": "We haven't tested a magnet's slopes against measurement, but in 14 insulators without moments, half of 62 measured slopes, all under 10 cm⁻¹ per GPa, were met within 0.4."}, "notes": ["A Grüneisen parameter is −d ln ν/d ln V, and a slope is that times the frequency over the bulk modulus, both at zero pressure and 0 K.", "Under 50 cm⁻¹ neither a Grüneisen parameter nor a slope counts as a value, since a small error in the forces can change them much.", "In our tests, two codes' Grüneisen parameters differed by up to 0.15 for lines above 170 cm⁻¹, and mostly by up to 0.4 for those from 90 to 150, and none under 90 was compared. For a line near 90 cm⁻¹ that pressure softens fast, they were −5.9 and −4.4.", "Polar modes are taken at their transverse frequencies.", "The remaining notes are on the crystal's structure and ground state.", "r²SCAN can choose the wrong magnetic order, or give one to a crystal that really has none."], "caution": "The crystal's structure or ground state is in some doubt; see the notes after the results.", "values": {"highest_mode_slope_cm-1_per_GPa": 3.6, "highest_mode_gruneisen_parameter": 0.14, "least_gruneisen_parameter_of_modes_from_50_cm-1": -1.5, "modes": [{"frequency_cm-1": 32, "symmetry": "B1g", "allowed_in": "Raman", "gruneisen_parameter": null, "slope_cm-1_per_GPa": null, "kinetic_energy_and_motion": "As 72%, O 28%"}, {"frequency_cm-1": 50, "symmetry": "Eg", "allowed_in": "Raman", "gruneisen_parameter": null, "slope_cm-1_per_GPa": null, "kinetic_energy_and_motion": "As 65%, O 22%"}, {"frequency_cm-1": 57, "symmetry": "B1u", "allowed_in": "neither Raman nor infrared", "gruneisen_parameter": -1.5, "slope_cm-1_per_GPa": -2.9, "kinetic_energy_and_motion": "O 67%, Cu 31%"}, {"frequency_cm-1": 61, "symmetry": "B1u", "allowed_in": "neither Raman nor infrared", "gruneisen_parameter": 2.1, "slope_cm-1_per_GPa": 4.3, "kinetic_energy_and_motion": "As 75%, O 17%"}, {"frequency_cm-1": 66, "symmetry": "A2g", "allowed_in": "neither Raman nor infrared", "gruneisen_parameter": 3.0, "slope_cm-1_per_GPa": 6.6, "kinetic_energy_and_motion": "As 73%, O 27%"}, {"frequency_cm-1": 67, "symmetry": "Eu", "allowed_in": "infrared", "gruneisen_parameter": 2.3, "slope_cm-1_per_GPa": 5.2, "kinetic_energy_and_motion": "As 48%, Cu 30%, O 23%"}, {"frequency_cm-1": 79, "symmetry": "Eu", "allowed_in": "infrared", "gruneisen_parameter": 5.4, "slope_cm-1_per_GPa": 14.1, "kinetic_energy_and_motion": "As 46%, Cu 34%, O 20%"}, {"frequency_cm-1": 84, "symmetry": "A2u", "allowed_in": "infrared", "gruneisen_parameter": 0.6, "slope_cm-1_per_GPa": 1.7, "kinetic_energy_and_motion": "O 58%, As 24%, Cu 18%"}, {"frequency_cm-1": 102, "symmetry": "Eg", "allowed_in": "Raman", "gruneisen_parameter": 1.1, "slope_cm-1_per_GPa": 3.9, "kinetic_energy_and_motion": "Cu 81%"}, {"frequency_cm-1": 116, "symmetry": "A2g", "allowed_in": "neither Raman nor infrared", "gruneisen_parameter": 0.8, "slope_cm-1_per_GPa": 3.3, "kinetic_energy_and_motion": "As 68%, O 32%"}, {"frequency_cm-1": 122, "symmetry": "Eg", "allowed_in": "Raman", "gruneisen_parameter": 0.0, "slope_cm-1_per_GPa": 0.1, "kinetic_energy_and_motion": "O 88%"}, {"frequency_cm-1": 131, "symmetry": "Eu", "allowed_in": "infrared", "gruneisen_parameter": 1.3, "slope_cm-1_per_GPa": 5.6, "kinetic_energy_and_motion": "O 55%, As 38%"}, {"frequency_cm-1": 132, "symmetry": "A1g", "allowed_in": "Raman", "gruneisen_parameter": 0.7, "slope_cm-1_per_GPa": 2.9, "kinetic_energy_and_motion": "As 73%, O 27%"}, {"frequency_cm-1": 134, "symmetry": "B1g", "allowed_in": "Raman", "gruneisen_parameter": 0.9, "slope_cm-1_per_GPa": 4.2, "kinetic_energy_and_motion": "As 71%, O 29%"}, {"frequency_cm-1": 135, "symmetry": "B2g", "allowed_in": "Raman", "gruneisen_parameter": 1.4, "slope_cm-1_per_GPa": 6.4, "kinetic_energy_and_motion": "As 70%, O 30%"}, {"frequency_cm-1": 165, "symmetry": "B1u", "allowed_in": "neither Raman nor infrared", "gruneisen_parameter": 0.2, "slope_cm-1_per_GPa": 1.4, "kinetic_energy_and_motion": "O 52%, Cu 38%"}, {"frequency_cm-1": 172, "symmetry": "A2u", "allowed_in": "infrared", "gruneisen_parameter": 0.27, "slope_cm-1_per_GPa": 1.6, "kinetic_energy_and_motion": "O 57%, Cu 35%"}, {"frequency_cm-1": 175, "symmetry": "Eu", "allowed_in": "infrared", "gruneisen_parameter": 0.22, "slope_cm-1_per_GPa": 1.3, "kinetic_energy_and_motion": "As 62%, Cu 28%"}, {"frequency_cm-1": 184, "symmetry": "A1g", "allowed_in": "Raman", "gruneisen_parameter": 0.85, "slope_cm-1_per_GPa": 5.2, "kinetic_energy_and_motion": "As 55%, O 45%"}, {"frequency_cm-1": 190, "symmetry": "Eg", "allowed_in": "Raman", "gruneisen_parameter": 0.17, "slope_cm-1_per_GPa": 1.1, "kinetic_energy_and_motion": "Cu 62%, As 19%, O 19%"}, {"frequency_cm-1": 201, "symmetry": "B2g", "allowed_in": "Raman", "gruneisen_parameter": 0.98, "slope_cm-1_per_GPa": 6.6, "kinetic_energy_and_motion": "As 64%, O 36%"}, {"frequency_cm-1": 222, "symmetry": "A2g", "allowed_in": "neither Raman nor infrared", "gruneisen_parameter": -0.15, "slope_cm-1_per_GPa": -1.1, "kinetic_energy_and_motion": "O 57%, Cu 31%"}, {"frequency_cm-1": 235, "symmetry": "B1g", "allowed_in": "Raman", "gruneisen_parameter": 0.13, "slope_cm-1_per_GPa": 1.0, "kinetic_energy_and_motion": "O 55%, Cu 32%"}, {"frequency_cm-1": 248, "symmetry": "A1u", "allowed_in": "neither Raman nor infrared", "gruneisen_parameter": 0.16, "slope_cm-1_per_GPa": 1.3, "kinetic_energy_and_motion": "As 72%, O 28%"}, {"frequency_cm-1": 250, "symmetry": "Eu", "allowed_in": "infrared", "gruneisen_parameter": 0.2, "slope_cm-1_per_GPa": 1.7, "kinetic_energy_and_motion": "O 35%, As 33%, Cu 32%"}, {"frequency_cm-1": 260, "symmetry": "B2u", "allowed_in": "neither Raman nor infrared", "gruneisen_parameter": 0.33, "slope_cm-1_per_GPa": 2.8, "kinetic_energy_and_motion": "As 80%, O 20%"}, {"frequency_cm-1": 269, "symmetry": "Eu", "allowed_in": "infrared", "gruneisen_parameter": 0.14, "slope_cm-1_per_GPa": 1.2, "kinetic_energy_and_motion": "O 64%, As 20%, Cu 15%"}, {"frequency_cm-1": 270, "symmetry": "Eg", "allowed_in": "Raman", "gruneisen_parameter": 0.26, "slope_cm-1_per_GPa": 2.4, "kinetic_energy_and_motion": "As 55%, Cu 31%"}, {"frequency_cm-1": 305, "symmetry": "B1g", "allowed_in": "Raman", "gruneisen_parameter": 0.08, "slope_cm-1_per_GPa": 0.8, "kinetic_energy_and_motion": "O 59%, Cu 29%"}, {"frequency_cm-1": 327, "symmetry": "A2g", "allowed_in": "neither Raman nor infrared", "gruneisen_parameter": 0.18, "slope_cm-1_per_GPa": 1.9, "kinetic_energy_and_motion": "O 51%, Cu 39%"}, {"frequency_cm-1": 374, "symmetry": "A1g", "allowed_in": "Raman", "gruneisen_parameter": 0.24, "slope_cm-1_per_GPa": 3.0, "kinetic_energy_and_motion": "O 56%, As 44%"}, {"frequency_cm-1": 380, "symmetry": "Eu", "allowed_in": "infrared", "gruneisen_parameter": 0.31, "slope_cm-1_per_GPa": 4.0, "kinetic_energy_and_motion": "O 82%, As 17%"}, {"frequency_cm-1": 397, "symmetry": "B2g", "allowed_in": "Raman", "gruneisen_parameter": 0.52, "slope_cm-1_per_GPa": 6.9, "kinetic_energy_and_motion": "O 62%, As 38%"}, {"frequency_cm-1": 401, "symmetry": "Eg", "allowed_in": "Raman", "gruneisen_parameter": -0.15, "slope_cm-1_per_GPa": -2.0, "kinetic_energy_and_motion": "O 98%"}, {"frequency_cm-1": 412, "symmetry": "Eu", "allowed_in": "infrared", "gruneisen_parameter": 0.3, "slope_cm-1_per_GPa": 4.1, "kinetic_energy_and_motion": "O 43%, As 33%, Cu 24%"}, {"frequency_cm-1": 422, "symmetry": "B1g", "allowed_in": "Raman", "gruneisen_parameter": 0.28, "slope_cm-1_per_GPa": 3.9, "kinetic_energy_and_motion": "O 46%, Cu 37%, As 17%"}, {"frequency_cm-1": 430, "symmetry": "A1u", "allowed_in": "neither Raman nor infrared", "gruneisen_parameter": 0.09, "slope_cm-1_per_GPa": 1.2, "kinetic_energy_and_motion": "O 72%, As 28%"}, {"frequency_cm-1": 438, "symmetry": "A2g", "allowed_in": "neither Raman nor infrared", "gruneisen_parameter": 0.44, "slope_cm-1_per_GPa": 6.5, "kinetic_energy_and_motion": "O 54%, Cu 28%, As 18%"}, {"frequency_cm-1": 444, "symmetry": "Eg", "allowed_in": "Raman", "gruneisen_parameter": 0.33, "slope_cm-1_per_GPa": 4.8, "kinetic_energy_and_motion": "O 74%, As 24%; stretches As–O"}, {"frequency_cm-1": 459, "symmetry": "B2u", "allowed_in": "neither Raman nor infrared", "gruneisen_parameter": 0.48, "slope_cm-1_per_GPa": 7.3, "kinetic_energy_and_motion": "O 81%, As 19%; stretches As–O"}, {"frequency_cm-1": 485, "symmetry": "B1u", "allowed_in": "neither Raman nor infrared", "gruneisen_parameter": 0.32, "slope_cm-1_per_GPa": 5.2, "kinetic_energy_and_motion": "O 86%; stretches As–O"}, {"frequency_cm-1": 486, "symmetry": "A2u", "allowed_in": "infrared", "gruneisen_parameter": 0.28, "slope_cm-1_per_GPa": 4.5, "kinetic_energy_and_motion": "O 85%; stretches As–O"}, {"frequency_cm-1": 487, "symmetry": "Eg", "allowed_in": "Raman", "gruneisen_parameter": 0.34, "slope_cm-1_per_GPa": 5.5, "kinetic_energy_and_motion": "O 86%; stretches As–O"}, {"frequency_cm-1": 491, "symmetry": "A1g", "allowed_in": "Raman", "gruneisen_parameter": 0.28, "slope_cm-1_per_GPa": 4.6, "kinetic_energy_and_motion": "O 80%, As 20%"}, {"frequency_cm-1": 501, "symmetry": "Eu", "allowed_in": "infrared", "gruneisen_parameter": 0.34, "slope_cm-1_per_GPa": 5.7, "kinetic_energy_and_motion": "O 77%, As 21%"}, {"frequency_cm-1": 510, "symmetry": "A2u", "allowed_in": "infrared", "gruneisen_parameter": 0.03, "slope_cm-1_per_GPa": 0.5, "kinetic_energy_and_motion": "O 78%, Cu 22%"}, {"frequency_cm-1": 511, "symmetry": "B1u", "allowed_in": "neither Raman nor infrared", "gruneisen_parameter": -0.01, "slope_cm-1_per_GPa": -0.1, "kinetic_energy_and_motion": "O 76%, Cu 22%"}, {"frequency_cm-1": 531, "symmetry": "B2g", "allowed_in": "Raman", "gruneisen_parameter": 0.36, "slope_cm-1_per_GPa": 6.4, "kinetic_energy_and_motion": "O 82%, As 18%"}, {"frequency_cm-1": 562, "symmetry": "B2u", "allowed_in": "neither Raman nor infrared", "gruneisen_parameter": -0.03, "slope_cm-1_per_GPa": -0.6, "kinetic_energy_and_motion": "O 99%"}, {"frequency_cm-1": 566, "symmetry": "Eg", "allowed_in": "Raman", "gruneisen_parameter": 0.08, "slope_cm-1_per_GPa": 1.6, "kinetic_energy_and_motion": "O 93%"}, {"frequency_cm-1": 575, "symmetry": "A1u", "allowed_in": "neither Raman nor infrared", "gruneisen_parameter": 0.17, "slope_cm-1_per_GPa": 3.3, "kinetic_energy_and_motion": "O 100%"}, {"frequency_cm-1": 588, "symmetry": "Eu", "allowed_in": "infrared", "gruneisen_parameter": 0.34, "slope_cm-1_per_GPa": 6.6, "kinetic_energy_and_motion": "O 89%; stretches As–O"}, {"frequency_cm-1": 623, "symmetry": "A2g", "allowed_in": "neither Raman nor infrared", "gruneisen_parameter": 0.14, "slope_cm-1_per_GPa": 3.0, "kinetic_energy_and_motion": "O 90%; stretches As–O"}, {"frequency_cm-1": 641, "symmetry": "B1g", "allowed_in": "Raman", "gruneisen_parameter": 0.32, "slope_cm-1_per_GPa": 6.9, "kinetic_energy_and_motion": "O 92%; stretches As–O"}, {"frequency_cm-1": 705, "symmetry": "Eu", "allowed_in": "infrared", "gruneisen_parameter": 0.19, "slope_cm-1_per_GPa": 4.5, "kinetic_energy_and_motion": "O 89%; stretches As–O"}, {"frequency_cm-1": 749, "symmetry": "Eu", "allowed_in": "infrared", "gruneisen_parameter": 0.14, "slope_cm-1_per_GPa": 3.4, "kinetic_energy_and_motion": "O 90%; stretches As–O"}, {"frequency_cm-1": 753, "symmetry": "B1g", "allowed_in": "Raman", "gruneisen_parameter": 0.07, "slope_cm-1_per_GPa": 1.8, "kinetic_energy_and_motion": "O 91%; stretches As–O"}, {"frequency_cm-1": 762, "symmetry": "A1g", "allowed_in": "Raman", "gruneisen_parameter": 0.12, "slope_cm-1_per_GPa": 3.0, "kinetic_energy_and_motion": "O 91%; stretches As–O"}, {"frequency_cm-1": 782, "symmetry": "A2g", "allowed_in": "neither Raman nor infrared", "gruneisen_parameter": 0.18, "slope_cm-1_per_GPa": 4.7, "kinetic_energy_and_motion": "O 90%; stretches As–O"}, {"frequency_cm-1": 784, "symmetry": "B2g", "allowed_in": "Raman", "gruneisen_parameter": 0.14, "slope_cm-1_per_GPa": 3.6, "kinetic_energy_and_motion": "O 90%; stretches As–O"}], "bulk_modulus_GPa": 30, "percent_change_of_axes_for_1_percent_of_volume": {"a": 0.46, "c": 0.08}}, "structure": {"cell": {"a": 8.683, "c": 5.543}, "sites": [["Cu", "4d", 0, 0.5, 0.25], ["As", "8h", 0.1587, 0.2035, 0], ["O", "8g", 0.2047, 0.7047, 0.25], ["O", "8h", 0.1222, 0.4039, 0]], "relaxed_in": "r²SCAN", "starting_structure": "a measured one from the Crystallography Open Database"}, "measured": ["The measured highest Raman-active phonon that isn't an LO mode is 810 cm⁻¹, a fitted shoulder of a band at 780 cm⁻¹, by Raman spectroscopy, on small, aggregated crystals (Bahfenne et al., American Mineralogist, 2011).", "A measured frequency includes anharmonicity, which a harmonic one leaves out, and a mode that the measurement doesn't see can lie higher."], "ground_state": {"method": "r²SCAN", "program": "dft", "energy_above_hull_meV_per_atom": 0, "magnetic_order": "ferromagnetic"}, "notes_on_the_results": {"notes": ["A separate calculation of its harmonic spectrum, by frozen waves, found no imaginary mode at its own wavevectors.", "The remaining notes are on the crystal's structure and ground state.", "Without a U, the gap in r²SCAN of a compound with moments on an open d shell can be several times too narrow."]}, "run_times": {"this_property": ["r²SCAN relaxation in a fixed cell, 5 runs (28 atoms, 90 k-points, spin-polarised): from 21 s (1 step) to 58 s (5 steps) on 16 vCPUs (AMD EPYC), summing to 3.3 min.", "r²SCAN finite-difference Γ-point phonons with their ground state, 3 runs (28 atoms, 45 k-points, spin-polarised): 5.2 to 6.1 min each on 16 vCPUs (AMD EPYC), summing to 17 min.", "Together these used 5.5 vCPU-hours."]}}